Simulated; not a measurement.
{"formula": "LiMoSiO4", "space_group": "Cmcm", "property": "magnetic ordering temperature, exchange couplings and magnons", "method": {"name": "r²SCAN+U (U = 2.7 eV on Mo) fit to collinear orders' energies, with a classical Monte Carlo", "program": "The DFT code and UppASD 6.0.2", "known_error": "On oxides and fluorides with a U it was mostly too low, and came within a quarter of the measured ordering temperature for 7 of 9 in our first test but only 1 of 11 in a second, where it gave 0.1 to 2 times the measured one, and it was far too high for a ferromagnetic iodide."}, "notes": ["These values belong to the calculated collinear order, which may well not be the real one, and another order would have others.", "The couplings are from the energies of collinear orders, with the relaxed crystal held. 15 runs were made, in cells of up to 28 atoms. The k-meshes have 30 to 60 points.", "The model leaves out anisotropy, which can hold a collinear order against a small gain.", "The Curie–Weiss temperature is much rougher than an ordering temperature, and can have the wrong sign where couplings compete.", "A coupling's neighbours are the number of such pairs that an atom of its first site has, on average.", "With the same couplings, quantum spins S would have mean-field and Curie–Weiss temperatures (S + 1)/S times as large as these classical ones.", "With a U the couplings and magnons may still be too strong. Classical spins order too low, which can hide that in the temperature.", "The remaining notes are on the crystal's structure and ground state.", "The gap in r²SCAN+U may be too narrow, but a U on Mo or W can also open a gap in a crystal that is really a metal.", "r²SCAN+U can choose the wrong magnetic order, or give one to a crystal that really has none."], "caution": "Some of these results are doubtful; see the notes after them.", "structure": {"cell": {"a": 5.612, "b": 8.491, "c": 6.161}, "sites": [["Li", "4c", 0, 0.3372, 0.25], ["Mo", "4a", 0, 0, 0], ["Si", "4c", 0, 0.6502, 0.25], ["O", "8f", 0, 0.2464, 0.5326], ["O", "8g", 0.2309, 0.5258, 0.25]], "relaxed_in": "r²SCAN+U (U = 2.7 eV on Mo)", "starting_structure": "a calculated one from the Alexandria database"}, "values": {"neel_temperature_K": 81, "mean_field_temperature_K": 592, "curie_weiss_temperature_K": -633, "model_keeps_the_order": false, "magnon_bandwidth_meV": null, "mean_spins_with_what_they_induce_μB": {"Mo": 3.0}, "chief_couplings": [{"pair": "Mo–Mo", "distance_Å": 3.08, "neighbours": 2, "spins": "opposed", "J_meV": -77.4}, {"pair": "Mo–Mo", "distance_Å": 5.61, "neighbours": 2, "spins": "opposed", "J_meV": -0.9}, {"pair": "Mo–Mo", "distance_Å": 5.95, "neighbours": 8, "spins": "half opposed", "J_meV": -0.35}, {"pair": "Mo–Mo", "distance_Å": 6.16, "neighbours": 2, "spins": "parallel", "J_meV": -2.1}]}, "ground_state": {"method": "r²SCAN+U", "program": "dft", "energy_above_hull_meV_per_atom": 0, "magnetic_order": "antiferromagnetic"}, "notes_on_the_results": {"notes": ["They are fitted to E = −Σ J e·e over pairs of unit vectors, so a positive J favours parallel spins. There are 6 couplings, out to 6.4 Å, which take in those of longer bonds. Of the couplings, 2 are too small to tell from none, and taken as none. The fit misses the energies by 0.08 meV per spin, where those energies span 160 meV per spin.", "All of one atom's couplings add up to: Mo +153 meV. In such a sum each counts as positive where it favours this order. In the model, parallel spins lie 158 meV per spin above this order, with the structure held.", "Cooled in UppASD, the model ends in a spiral or canted state, 0.24 meV per spin below this order. That gain is 0.3% of the cooled state's energy. In that state the Mo–Mo pairs at 5.95 Å that are parallel in this order have a mean cosine of −0.39, and the Mo–Mo pairs at 5.95 Å that are opposed in this order have a mean cosine of −0.31.", "In a classical Monte Carlo (UppASD) the cooled state orders at 81 K, against 592 K in mean field. That state isn't the collinear order that was calculated, but is nearly level with it and has no net moment either, so its temperatures are taken for the crystal's. In one direction its order has next to no stiffness, since its layers or chains are hardly coupled or since couplings cancel, and a lone layer or chain of such spins never quite orders. So the Monte Carlo's figure is only an estimate: the temperature at which the order spreads across the finite sample that was simulated, or across one of its layers. Whether and where the real crystal orders would depend on its anisotropy and on quantum fluctuations, which are left out.", "The remaining notes are on the crystal's structure and ground state.", "A U works against bonds between atoms of Mo or W, and favours moments in their place. In this crystal, atoms of Mo or W have moments, and their polyhedra share edges or faces. Not all such neighbours really bond. But if these do, their moments, their couplings and the gap may be false, and a form with shorter bonds may be more stable. An oxide may also seem much more stable than it is: of 36 with such moments, the U lowered the energy above the hull in 28, and by over 100 meV per atom in 11."]}, "run_times": {"this_property": ["r²SCAN+U single point, 5 runs (28 atoms, 36 k-points, spin-polarised): 10 to 15 s each on 16 vCPUs, summing to 59 s.", "r²SCAN+U single point, 10 runs (spin-polarised): from 25 s (14 atoms, 60 k-points) to 42 s (28 atoms, 30 k-points) on 4 vCPUs (Intel Xeon), summing to 5.6 min.", "UppASD, classical Heisenberg Monte Carlo temperature scan with the model's ground state (4 spins and 28 couplings per cell, supercells of some thousands of spins): 35 s on 16 vCPUs (AMD EPYC).", "Together these used 48 vCPU-minutes."]}}